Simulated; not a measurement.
{"formula": "Hg3Te2S", "space_group": "Cmc2_1", "property": "Seebeck coefficient against doping and temperature", "of": {"carriers": "electrons"}, "method": {"name": "Boltzmann equation at a constant relaxation time, on HSE06's bands with spin–orbit coupling, as our own script fitted them to its levels and r²SCAN's", "program": "The DFT code and BoltzTraP2 26.3.1", "known_error": "In our tests on five undoped semimetals at 300 K, it had the wrong sign in two, and missed the measured coefficients by 8 to 79 μV/K, while it gave another, Fe₂VAl, a false gap of about 1 eV. In later tests with the DFT code on ScAs and WSi₂, whose bands overlap by over 1 eV, it had the right signs, and missed their small coefficients by up to 7 μV/K. In our tests on 16 doped crystals with gaps under 1 eV in r²SCAN, it missed 66 measured coefficients by 20 μV/K in the median, and nine in ten by under 70."}, "notes": ["BoltzTraP2 interpolated the bands from 99 k-points that symmetry leaves distinct, and misses further points near the edges by about 3 meV.", "The undoped values hang on the gap, and the coefficient above all on the assumption that electrons and holes have the same relaxation time.", "Each mass is that of one parabolic band with as many electrons and the same conductivity or Seebeck coefficient. Those are of the electrons alone, and count the undoped crystal's own among them.", "The values without an axis are for grains of all orientations side by side.", "While one sign of carrier conducts, the coefficient depends on how the relaxation time changes with energy, and not on its length. The second set of values has scattering in proportion to the density of states, which in doped crystals missed measurements by more, nearly always falling short, and sometimes had the wrong sign.", "Doping only moves the Fermi level in the static crystal's bands, which is crude at 10²¹ per cm³. Phonon drag and polarons are left out, and whether the crystal can be so doped or so heated isn't calculated."], "caution": "Some of these results are doubtful; see the notes after them.", "values": {"seebeck_coefficient_microvolt_per_K": null}, "structure": {"cell": {"a": 13.4, "b": 7.676, "c": 7.326}, "sites": [["Hg", "4a", 0, 0.1489, 0], ["Hg", "8b", 0.1555, 0.3214, 0.455], ["Te", "8b", 0.1626, 0.328, 0.8419], ["S", "4a", 0, 0.1563, 0.3481]], "relaxed_in": "r²SCAN+rVV10", "starting_structure": "a calculated one from the Alexandria database"}, "ground_state": {"method": "r²SCAN+rVV10", "program": "dft", "energy_above_hull_meV_per_atom": 28, "magnetic_order": "none"}, "notes_on_the_results": {"notes": ["The fit to HSE06's levels misses by more than our check allows. So the figures are only a guide, and aren't counted as this crystal's values.", "The bands are r²SCAN's, corrected by a fit to HSE06's own levels at 62 k-points. Near the edges the fit misses a point that is left out of it by about 34 meV, on average.", "The bands have a gap of 0.03 eV, against next to no gap or overlap in r²SCAN with spin–orbit coupling. A narrow gap or an overlap can change much with the method, and these results with it.", "Within 0.3 eV of their bottom, the conduction bands have minima at Γ (one valley). Near the valence band's top the fit misses one of HSE06's own levels by 142 meV. Near the conduction band's bottom the fit misses one of HSE06's own levels by 26 meV, so a valley there may be only the fit's, and the electrons' masses and coefficients may be well off.", "If the real crystal has a gap, even HSE06 may leave it too narrow or closed, since the structure was relaxed without one, which can move the bonds that set it.", "The undoped crystal's own electrons and holes change the coefficient by 10 μV/K or more up to 10¹⁸ per cm³ at 600 K and up to 10¹⁹ at 900 K, and the second set's often at heavier doping and lower temperature too. Those values hang on the gap, and on giving electrons and holes the same relaxation time.", "A null Seebeck coefficient at one doping is where the Fermi level would lie over 0.5 eV beyond the gap, which wasn't calculated.", "The highest power factor is sought among the dopings of 10¹⁷ to 10²¹ per cm³ that give the coefficient the carriers' own sign, and leave the Fermi level within 0.5 eV of the gap. At 300, 600 and 900 K its coefficient is under 100 μV/K in size, so the carriers' own conduction of heat would leave a poor thermoelectric.", "The remaining notes are on the crystal's structure and ground state.", "The ground state's bands, in r²SCAN+rVV10, touch or overlap only slightly, and that functional can close a real gap."]}, "run_times": {"this_property": ["r²SCAN single point (12 atoms, 36 k-points): 16 s on 4 vCPUs (AMD EPYC).", "r²SCAN single point (12 atoms, 240 k-points): 17 s on 16 vCPUs (AMD EPYC).", "r²SCAN single point with band energies, 2 runs (12 atoms, 120 k-points): 30 s (bands at 122 k-points) and 47 s (bands at 357 k-points) on 16 vCPUs (AMD EPYC).", "r²SCAN single point with band energies, 2 runs (12 atoms, 120 k-points): 30 s (bands at 7 k-points) and 36 s (bands at 11 k-points) on 4 vCPUs (AMD EPYC).", "r²SCAN+SOC single point with band energies, 5 runs (12 atoms, 144 k-points): from 47 s (bands at 8 k-points) to 83 s (bands at 64 k-points) on 16 vCPUs (AMD EPYC), summing to 5.2 min.", "Gaussian-process model of a hybrid's correction to the bands, 5 runs: 1 to 2 s each on 4 vCPUs (AMD EPYC), summing to 9 s.", "HSE06+SOC single point with band energies, 9 runs (12 atoms, 3×3×3 k-mesh, bands at 6 k-points, light settings): 2.2 to 2.7 min each on 32 vCPUs (AMD EPYC), summing to 22 min.", "BoltzTraP2, band interpolation and Boltzmann transport (12 atoms, 10 bands, 99 irreducible k-points): 8 s on 4 vCPUs (AMD EPYC).", "BoltzTraP2, band interpolation and search for valleys (12 atoms, 10 bands, 99 irreducible k-points): 6 s on 4 vCPUs (AMD EPYC).", "Together these used 14 vCPU-hours."]}}